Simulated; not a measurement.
{"property": "binding of a point defect to a dislocation", "host": "Si", "host_structure": "diamond-cubic", "dislocation": "90° Shockley partial", "burgers_vector": "1/6⟨112⟩, 2.22 Å long", "line": "⟨110⟩", "glide_plane": "{111}", "form": "glide set, with the single-period reconstruction, which in r²SCAN lies 0.06 eV/Å above the lowest form found", "defect": "interstitial Fe", "series": ["Interstitials at the 90° Shockley partial (single period) in Si, by defect", "Interstitial Fe at the dislocations of Si, by dislocation", "Interstitial Fe at the 90° Shockley partial (single period) in diamond-cubic elements, by host"], "definition": "The defect's energy in the perfect crystal less that at its best place found at the core, each over the same cell without it, so that a positive value means attraction. The defect is defined by the atoms added and removed, and may take any shape. The main value has the Fermi level at the middle of each method's own gap, and on each side the charge that HSE06 makes stable there, among those found. The cores' own bands keep their filling.", "cell": "A periodic cell of 576 atoms, 15.4 Å long along the line, has two straight dislocations of opposite sign, joined by a ribbon of intrinsic stacking fault. Each lies 19 Å from the nearest other, and the cell was strained to cancel its mean stress, except along the line. One dislocation takes the defect.", "method": "Plane-wave PAW DFT in our DFT code, at 0 K, with no vibrations or spin–orbit coupling. Every run has a cutoff of 330 eV (the middle of its fade, and below the program's default for many elements) and Gaussian smearing of 0.01 eV. r²SCAN relaxed the structures, at its own lattice. The values in HSE06 and a dielectric-dependent r²SCAN hybrid (8.5% exact exchange, which is 1/ε∞ in r²SCAN) are single points on those. Each supercell's energy follows our DFT code's search for lower electronic states, magnetic ones included. The reference is a perfect supercell of 576 atoms with the same length along the line. Forces are under 0.02 eV/Å, at the k-point (¼, ¼, ¼). Charged cells have Kumagai and Oba's correction, with r²SCAN's static permittivity (a mean of 11.7), and the two cells are aligned by the potential at the atoms farthest from the cores. A charge counts only where our own test finds its carriers bound to the defect, and not spread through the cell or along a core. A carrier that only a hybrid's own relaxation would trap is missed.", "search": "At the core the learned potential PET-OMat made 96 relaxations, from unlike hollows and other places and from random leaps. At each charge of the main search another learned potential relaxed 76 starts. In 208 more in all, the interstitial had changed places with a near atom. DFT relaxed 25 structures: the lowest of those, and at other charges its own lowest, and some for their likeness to the crystal's best. The perfect crystal was searched likewise, with 5 in DFT. At the charge −1 at the core, HSE06 was also run on a structure of higher spin (7 Si at 2.27–2.76 Å, 1.0 Å from the core's middle), which in r²SCAN has 3 μB and lies 0.23 eV above the best. Each hybrid that ran at that charge takes the lower of the two, which in HSE06 is that structure. At the charge +1 HSE06 prefers a state at the core whose place or spin is like the crystal's, and which lies 0.12 eV above r²SCAN's best in r²SCAN, so every method takes that one.", "known_errors": "This kind of calculation missed its small check against measurements. In Si, r²SCAN binds neutral O 44% and neutral B 90% more strongly than measured, and neutral Au 53% more weakly, though measurements average over sites. A weaker check of sites, mostly against images of nitride alloys, passed with 9 of 10: in eight cases in GaN, AlN and diamond (four from one experiment) r²SCAN puts the solute on the observed side of the core, as its size alone would, and in GaN it picks the dislocation that gathers more Al, but not the one that gathers more Mg. Binding energies in other hosts, and the charge levels, are unchecked. In 15 repeats, a cell with 1.8 times the atoms changed r²SCAN's binding by 0.025 eV (3%) on average, and by up to 0.08 eV (20%) for a charged dopant in GaAs. In 5, a longer line changed it by 0.016 eV (1%) on average. In 29 random cases, two searches from different seeds, one twice as wide and neither with exchanges of atoms, gave main values within 0.05 eV in 25. For a vacancy and an interstitial in SiC they differed by 0.6 and 0.7 eV (19 and 66%). In 6 cases the energy at some charge differed by over 0.1 eV, so the other charges and the levels are less sure. On 67 bindings in 14 semiconductors, r²SCAN in VASP differed by 0.024 eV (2%) on average, and at most by 0.18 eV (43%), for Cu in InP. That leaves out five in which VASP ended in another spin state, and those in which it gave no value. In 58 tests of r²SCAN, PBEsol and RPBE on small cells, these settings gave forces within 0.5% of those at 600 eV with the default cores.", "doubts": ["Some of these results are doubtful; see the notes after them."], "charge": {"at_the_core": 1, "in_the_perfect_crystal": 1}, "binding_energy_eV": {"r²SCAN": 0.26, "HSE06": 0.26, "dielectric-dependent r²SCAN hybrid": 0.27}, "agreement": "All find attraction. They span 0.01 eV, or 4% of their mean size.", "by_charge": {"+2": {"r²SCAN at the core": "leaves holes in a band", "r²SCAN in the perfect crystal": "leaves holes in a band"}, "+1": {"r²SCAN at the core": "7 Si at 2.37–2.75 Å, 3.0 μB", "r²SCAN in the perfect crystal": "10 Si at 2.41–2.80 Å, 3.0 μB", "binding_eV": {"r²SCAN": 0.26, "HSE06": 0.26}}, "0": {"r²SCAN at the core": "8 Si at 2.21–2.63 Å, 2.0 μB", "r²SCAN in the perfect crystal": "10 Si at 2.39–2.73 Å, 2.0 μB", "binding_eV": {"r²SCAN": 0.43, "HSE06": 0.22}}, "−1": {"r²SCAN at the core": "8 Si at 2.21–2.56 Å, 1.0 μB", "r²SCAN in the perfect crystal": "not calculated"}, "−2": {"r²SCAN at the core": "8 Si at 2.21–2.55 Å, 0.0 μB, but not stable while the clean core is neutral, so the core itself may hold these carriers", "r²SCAN in the perfect crystal": "not calculated"}}, "charge_levels": {"about": "Transitions between the charges that count, in eV above the perfect crystal's valence edge, so with no shallow, hydrogen-like ones. HSE06 has only the charges that r²SCAN makes stable, or nearly so, in or near its gap, at the core or in the crystal. The core's are given only within the window in which the clean core stays neutral, as judged by the clean array's bands and by opening a bond to trap two carriers.", "r²SCAN": {"crystal's_gap": 0.77, "in_the_perfect_crystal": {"+1/0": 0.15}, "window": [0.08, 0.59], "at_the_core": "none found", "binding_eV_with_the_Fermi_level_at_the_window's_ends": [0.36, 0.43]}, "HSE06": {"crystal's_gap": 1.15, "in_the_perfect_crystal": {"+1/0": 0.75}, "window": [0.1, 0.98], "at_the_core": {"+1/0": 0.79, "0/−1": 0.89}, "binding_eV_with_the_Fermi_level_at_the_window's_ends": [0.26, 0.3]}}, "by_place": {"about": "r²SCAN's binding at each unlike place that it relaxed, with the charge 0 there and in the perfect crystal. ", "columns": ["x from the core's middle (Å)", "y", "the clean site's volume (% over the crystal's)", "nearest atoms", "binding (eV)"], "rows": [[-0.6, -1.4, -1.7, "8 Si at 2.21–2.63 Å", 0.43], [0.0, 0.9, 1.1, "7 Si at 2.25–2.70 Å", 0.32], [-3.1, 1.2, 2.1, "9 Si at 2.32–2.85 Å", 0.1], [0.6, -4.4, -4.8, "10 Si at 2.34–2.87 Å", 0.06], [-3.9, 4.4, 2.2, "10 Si at 2.37–2.78 Å", 0.03], [-1.5, -5.2, -4.1, "10 Si at 2.34–2.70 Å", 0.02], [3.7, 1.4, 1.7, "5 Si at 2.26–2.55 Å", 0.0], [1.0, -1.4, -1.5, "7 Si at 2.22–2.77 Å", -0.02]]}, "structures_in_r²SCAN": {"about": "Of the main states. Atoms are given in Å from the guest, with z along the line, and at the core y normal to {111}. The crystal's nearest neighbours are 2.36 Å apart. An interstitial's clean site is the six nearest atoms of the clean cell. A Löwdin charge depends on its basis, and suits only a comparison of the two places.", "clean_core": {"period_ang": 3.85, "in_7.70_ang_of_line": {"rings_of_3_4_5_or_7_atoms": {"5": 2, "7": 6}, "atoms_without_their_four_usual_neighbours": {}}, "shortest_and_longest_bonds_ang": {"Si–Si": [2.31, 2.45]}, "least_and_greatest_bond_angle_deg": [97, 134]}, "at_the_core": {"ang_from_the_core's_middle": 0.9, "side": "away from the extra half-plane (stretched)", "clean_site's_Voronoi_volume_percent_over_the_crystal's": 1.8, "electron's_potential_energy_at_the_clean_site_over_the_far_atoms'_eV": -0.15, "nearest_atoms": "7 Si at 2.37–2.75 Å", "host_atoms_that_moved_over_0.3_bonds": 0, "Lowdin_charge_e": 0.78, "moment_added_to_the_cell_muB": 3.0, "guest's_Hirshfeld_moment_muB": 2.56, "charge_correction_eV": 0.06, "atoms": ["Fe 0.00 0.00 0.00", "Si 2.22 -0.53 -0.63", "Si 1.05 -1.47 1.53", "Si -1.17 -1.48 -1.50", "Si -2.30 -0.55 0.63", "Si 1.69 1.82 -0.92", "Si 0.50 2.48 1.04", "Si -1.89 1.80 0.85", "Si 1.12 -1.48 -2.43", "Si -1.21 -1.47 2.46", "Si 0.46 2.56 -2.86", "Si 1.73 1.80 3.01", "Si -1.86 1.82 -3.01", "Si 2.10 -0.53 3.36", "Si -2.20 -0.52 -3.34", "Si -2.99 2.63 -1.08", "Si 1.52 -3.73 1.08", "Si -1.60 -3.76 -1.10"]}, "in_the_perfect_crystal": {"nearest_atoms": "10 Si at 2.41–2.80 Å", "host_atoms_that_moved_over_0.3_bonds": 0, "Lowdin_charge_e": 0.77, "moment_added_to_the_cell_muB": 3.0, "guest's_Hirshfeld_moment_muB": 2.46, "charge_correction_eV": 0.06, "atoms": ["Fe 0.00 0.00 0.00", "Si -0.09 -2.41 0.00", "Si -1.21 0.78 -1.94", "Si -1.20 0.78 1.95", "Si 2.29 0.83 0.00", "Si 2.18 -1.55 0.00", "Si 1.08 1.57 -1.91", "Si 1.08 1.57 1.91", "Si -1.19 -1.60 -1.95", "Si -1.19 -1.60 1.95", "Si -2.31 1.58 0.00"]}}, "notes_on_the_results": {"doubts": ["The main values are for the charge and the state that HSE06 prefers at the core. At that charge r²SCAN's own best binds by 0.12 eV more, and it may prefer another charge, so the methods agree more than they otherwise would.", "With the guest taken out again, the dislocation relaxed up to 0.42 eV below the clean cell in r²SCAN. In every method such a fall is taken off the binding of each state whose core has changed in that way, which the main one's hasn't. A state that is only about halfway there is unsure by the whole fall, and a level includes any difference between its two charges' falls."]}, "run_times": ["r²SCAN relaxation of the host alone in the dipole's cell, with a search for lower electronic states, in our DFT code (576 atoms): 340 s on 32 vCPUs (AMD EPYC).", "a search of a defect's sites and shapes, with the learned potential PET-OMat, 2 runs (576 atoms): 214 to 218 s each on 16 vCPUs (AMD EPYC, Intel Xeon).", "r²SCAN relaxation of the defect in the dipole's cell, with a search for lower electronic states, in our DFT code, 15 runs (577 atoms): 924 to 3,669 s each on 32 vCPUs (AMD EPYC, Intel Xeon).", "relaxations with a learned potential, and not DFT, 15 runs (577 atoms): 6 to 21 s each on one shared H100.", "r²SCAN relaxation of the defect in the dipole's cell, with a search for lower electronic states, in our DFT code, 10 runs (577 atoms): 50 to 75 s each on one H100.", "r²SCAN relaxation of the host after the guest has left, in the dipole's cell, with a search for lower electronic states, in our DFT code, 3 runs (576 atoms): 26 to 32 s each on one H100.", "HSE06 single point of the defect in the dipole's cell, with a search for lower electronic states, in our DFT code, 6 runs (577 atoms): 104 to 325 s each on one H100.", "HSE06 single point of the host alone in the dipole's cell, with a search for lower electronic states, in our DFT code (576 atoms): 47 s on one H200.", "r²SCAN relaxation of carriers that the clean core traps, in the dipole's cell, with a search for lower electronic states, in our DFT code, 2 runs (576 atoms): 328 to 1,663 s each on 32 vCPUs (AMD EPYC).", "dielectric-dependent r²SCAN hybrid single point of the defect in the dipole's cell, with a search for lower electronic states, in our DFT code (577 atoms): 200 s on one H100.", "dielectric-dependent r²SCAN hybrid single point of the host alone in the dipole's cell, with a search for lower electronic states, in our DFT code (576 atoms): 59 s on one H200.", "r²SCAN relaxation of the host alone in the perfect supercell, with a search for lower electronic states, in our DFT code (576 atoms): 321 s on 32 vCPUs (AMD EPYC).", "r²SCAN relaxation of the defect in the perfect supercell, with a search for lower electronic states, in our DFT code, 5 runs (577 atoms): 716 to 1,216 s each on 32 vCPUs (AMD EPYC, Intel Xeon).", "HSE06 single point of the defect in the perfect supercell, with a search for lower electronic states, in our DFT code, 2 runs (577 atoms): 63 to 144 s each on one H200.", "HSE06 single point of the host alone in the perfect supercell, with a search for lower electronic states, in our DFT code (576 atoms): 47 s on one H100.", "dielectric-dependent r²SCAN hybrid single point of the defect in the perfect supercell, with a search for lower electronic states, in our DFT code (577 atoms): 138 s on one H200.", "dielectric-dependent r²SCAN hybrid single point of the host alone in the perfect supercell, with a search for lower electronic states, in our DFT code (576 atoms): 56 s on one H200.", "HSE06 single point of the defect in the dipole's cell, with a search for lower electronic states, in our DFT code (577 atoms): 2,720 s on 60 vCPUs (Intel Xeon).", "dielectric-dependent r²SCAN hybrid single point of the defect in the dipole's cell, with a search for lower electronic states, in our DFT code (577 atoms): 3,037 s on 60 vCPUs (Intel Xeon)."]}